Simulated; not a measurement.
{"formula": "AlSbO3", "space_group": "P2_12_12_1", "property": "point defect", "of": {"defect": "O vacancy", "site_is_one_of": [["O", "4a", 0.0943, 0.6511, 0.0495], ["O", "4a", 0.1058, 0.9606, 0.8482], ["O", "4a", 0.234, 0.1518, 0.0906]]}, "method": {"name": "r²SCAN+rVV10 supercell at one k-point, searched from several starting structures in PBEsol, corrected for its size, and set against HSE06's band edges", "program": "VASP 6.6.1, with our DFT code for the band edges and the permittivity, and pydefect 0.10.1 for the correction", "known_error": "Seven anion vacancies' levels were 0.6 eV from measured ones on average; formation energies were 0.5 eV off for Schottky and Frenkel pairs, nearly all in halides, and a like calculation of neutral oxygen vacancies was 0.8 eV off."}, "notes": ["Charges from +2 to −2 were calculated, in a supercell of 80 atoms whose images lie 10.8 Å apart. There, at one mean-value k-point, away from Γ, VASP relaxed 17 defect structures with PBEsol, and then, with r²SCAN+rVV10, the best at each charge that the defect held. A relaxation stops, often at its first step in the second functional, once it is predicted to gain under 4 meV more in the first or 8 meV in the second, and that gain is counted. One that runs out of steps may have up to 50 meV left. The size correction (after Kumagai and Oba) uses a static permittivity of 9.2 to 10.6 by axis. Of the six sites that O has, only three were calculated.", "Only the nearest neighbours are listed, so longer bonds may be left out.", "The remaining notes are on the crystal's structure and ground state.", "The gap in r²SCAN+rVV10 is typically 20 to 30% too narrow, by our tests."], "caution": "Some of these results are doubtful; see the notes after them.", "values": {"stable_charges": null, "transition_levels": null, "formation_energy_with_fermi_level_at_valence_band_top_eV": null, "formation_energy_with_fermi_level_in_mid_gap_eV": null}, "structure": {"cell": {"a": 5.025, "b": 5.39, "c": 11.162}, "sites": [["Al", "4a", 0.2439, 0.0819, 0.4885], ["Sb", "4a", 0.2455, 0.4346, 0.191], ["O", "4a", 0.0943, 0.6511, 0.0495], ["O", "4a", 0.1058, 0.9606, 0.8482], ["O", "4a", 0.234, 0.1518, 0.0906]], "relaxed_in": "r²SCAN+rVV10", "starting_structure": "a calculated one from the Materials Project"}, "ground_state": {"method": "r²SCAN+rVV10", "program": "our DFT code", "energy_above_hull_meV_per_atom": 117, "magnetic_order": "none"}, "notes_on_the_results": {"notes": ["The band edges are HSE06's, by our DFT code, 5.2 eV apart. Aligned by the mean electrostatic potential, HSE06's valence-band top lies 0.56 eV below r²SCAN+rVV10's, and its conduction-band bottom 0.28 eV above r²SCAN+rVV10's, whose gap is 4.35 eV with the supercell's settings. These values leave out spin–orbit coupling, which narrows the ground state's gap by 0.02 eV. Unless it is said below, a deep level stays put while those edges move, so its depth changes by that edge's shift.", "The defect's levels aren't settled, since at a charge of −2 the whole cell rearranged. Started from the same rearrangement, the perfect supercell gains nothing that matters in PBEsol, so the rearrangement is the defect's own, and reaches too far for this cell.", "The study goes on without counting those runs of the defect, so none of the numbers below is settled. As the Fermi level rises through the gap, the defect's charge goes from +2 to 0, then −2. (+2/0) lies 3.10 eV above the valence-band top and 2.08 eV below the conduction-band bottom. It takes more than one electron at once, but there the charge +1 lies 0.08 eV higher with its electron self-trapped (and its self-interaction taken out), so near that a negative U isn't shown. (0/−2) lies 4.03 eV above the valence-band top and 1.15 eV below the conduction-band bottom. It takes more than one electron at once (negative U), and there the charge −1 lies 0.18 eV higher.", "At a charge of +2, one Al atom nearby moves 1.1 Å away from the site, and then has 4 O at 1.71 to 1.98 Å, while one other Al atom moves 1.0 Å away from the site. At a charge of 0, its 2 nearest Al (at first 1.79 Å away) move about 0.05 Å inwards, and its nearest Sb (at first 2.11 Å away) moves about 0.3 Å inwards. At a charge of −2, one O atom nearby moves 1.1 Å away from the site, and then has 1 Al at 1.74 Å and 1 Sb at 2.16 Å.", "Formation energy, not settled: 2.75 eV with the Fermi level in mid-gap (−2.44 eV at the valence-band top and 1.45 eV at the conduction-band bottom), under the conditions of growth that favour the defect most, with a chemical potential, counted from the element at 0 K, of −2.42 eV for O, in equilibrium with elemental Sb and solid Sb₂O₃ from the Materials Project. Under the conditions that favour it least, it costs 0.18 eV more. Where the energy is below zero, the defect would form until it had moved the Fermi level. These energies put the crystal 117 meV per atom above its competing phases of other formulas, so it is taken as level with them, which narrows the chemical potentials' range or fixes them.", "At a charge of +1 the defect can capture a hole from the valence-band top, which frees 3.18 eV. Its luminescence isn't settled, since its levels aren't, so these numbers are only for information. The atoms then move, by 5.4 amu^½ Å in mass-weighted distance, and give 1.24 eV to phonons, so the emission peaks at 1.94 eV. Of that relaxation, 0.52 eV is the correction for the cell's size, mostly for the ions' polarisation beyond it. The motion and its forces are only those within the cell. By the forces that set off that motion, the phonons' mean energy is 54 meV, and so the Huang–Rhys factor is 23. That makes the band 0.61 eV wide at half its height in the cold, and 0.69 eV at 300 K. The two states' parabolas cross 0.76 eV up, which is the classical barrier to capture without light. Any error in HSE06's gap passes into these energies. This capture is at the level (+2/+1), 3.18 eV above the valence-band top and 2.00 eV below the conduction-band bottom. That isn't among the levels above, since the state at a charge of +1 misses being stable by 0.08 eV where it comes nearest. In that state the electron traps itself. 41% of its orbital is on one Sb, with 12% on one O and 12% on another Sb nearby. The first Sb's 4 bonds to O, of 1.97 to 2.38 Å, change by between −0.17 and +0.37 Å. The Sb moves 0.26 Å relative to those neighbours. Another bond of 2.58 Å, between one O and one Sb, shortens by 0.24 Å.", "At a charge of +1, 0 and −2 at least one starting structure didn't settle, or rearranged the whole cell, and is left out. It didn't settle on every site, so a lower one may have been missed.", "These further numbers aren't settled. Another state at a charge of −2 isn't counted, since the whole cell rearranged. If it is counted, then by r²SCAN+rVV10's own states, at +2, +1, 0, −1 and −2, without the trapped one, (0/−2) lies 1.30 eV below the conduction-band bottom.", "The remaining notes are on the crystal's structure and ground state.", "The crystal's relaxation began in space group P2_1 with 20 atoms in the primitive cell, and ended within 0.03 Å of the higher symmetry of space group P2_12_12_1.", "Another structure of this formula, one from Alexandria in space group R-3, lies 116 meV per atom below the crystal."]}, "run_times": {"this_property": ["Our DFT code, r²SCAN single point (20 atoms, 36 k-points): 16 s on 4 vCPUs (AMD EPYC).", "Our DFT code, r²SCAN single point (20 atoms, 128 k-points): 12 s on 16 vCPUs (AMD EPYC).", "Our DFT code, r²SCAN single point with band energies, 2 runs (20 atoms, 36 k-points): 15 s (bands at 40 k-points) and 17 s (bands at 99 k-points) on 16 vCPUs (AMD EPYC).", "Our DFT code, r²SCAN single point with band energies, 2 runs (20 atoms): 13 s (64 k-points, bands at 4 k-points) and 21 s (36 k-points, bands at 15 k-points) on 4 vCPUs (AMD EPYC).", "Our DFT code, HSE06 single point with band energies (20 atoms, 16 k-points, bands at 2 k-points): 38 s on 16 vCPUs (AMD EPYC).", "Our DFT code, r²SCAN DFPT Γ-point phonons, permittivity and Born charges with their ground state (20 atoms, 36 k-points, 144-point k-mesh for the field's response in a reduced basis): 6.5 min on 16 vCPUs (AMD EPYC).", "pydefect, finite-size charge corrections, 20 runs: 1 to 5 s each on 4 vCPUs, summing to 46 s.", "Its runs, timed or not, include those on the perfect crystal, and any on an element, but not those behind its hull of competing phases."]}}